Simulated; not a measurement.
{"formula": "La2Si2O7", "space_group": "P-1", "property": "band gap under pressure", "method": {"name": "r²SCAN, from cells of slightly less and more volume with the shape and atoms relaxed, at 0 K", "program": "dft", "known_error": "In our tests of r²SCAN on nine mostly stiff crystals without moments, the gap's dE/d ln V was on average 1.0 eV from the measured one and its dE/dP 7 meV per GPa, though a soft crystal's error per GPa can be many times that."}, "notes": ["The remaining notes are on the crystal's structure and ground state.", "The gap in r²SCAN is typically 20 to 30% too narrow, by our tests."], "caution": "Some of these results are doubtful; see the notes after them.", "values": {"gap_slope_with_pressure_meV_per_GPa": null, "gap_slope_with_log_volume_eV": null, "least_direct_gap_slope_with_log_volume_eV": null, "hydrostatic_bulk_modulus_GPa": 81.0}, "structure": {"cell": {"a": 6.821, "b": 6.875, "c": 12.517, "alpha": 82.84, "beta": 88.3, "gamma": 88.88}, "sites": [["La", "2i", 0.0809, 0.3337, 0.1558], ["La", "2i", 0.2377, 0.7152, 0.3518], ["La", "2i", 0.3226, 0.2631, 0.8615], ["La", "2i", 0.3693, 0.8672, 0.6394], ["Si", "2i", 0.1625, 0.8141, 0.0885], ["Si", "2i", 0.1634, 0.1942, 0.4118], ["Si", "2i", 0.2268, 0.3956, 0.6068], ["Si", "2i", 0.4301, 0.7844, 0.8962], ["O", "2i", 0.0037, 0.3266, 0.9517], ["O", "2i", 0.0183, 0.8663, 0.6546], ["O", "2i", 0.0608, 0.9815, 0.15], ["O", "2i", 0.0766, 0.4155, 0.7086], ["O", "2i", 0.0926, 0.2833, 0.5242], ["O", "2i", 0.2937, 0.6384, 0.8385], ["O", "2i", 0.2974, 0.3521, 0.3363], ["O", "2i", 0.2995, 0.9035, 0.9827], ["O", "2i", 0.3035, 0.5971, 0.5423], ["O", "2i", 0.3086, 0.6699, 0.1656], ["O", "2i", 0.3072, 0.0053, 0.447], ["O", "2i", 0.3804, 0.3151, 0.045], ["O", "2i", 0.4026, 0.2505, 0.6531], ["O", "2i", 0.4885, 0.9622, 0.804]], "relaxed_in": "r²SCAN", "starting_structure": "a measured one from the Crystallography Open Database"}, "ground_state": {"method": "r²SCAN", "program": "dft", "energy_above_hull_meV_per_atom": 0, "band_gap_eV": 5.37, "magnetic_order": "none"}, "notes_on_the_results": {"notes": ["With 2% less and more volume (steps of 0.02 in ln V), and the shape and atoms relaxed, the pressure changes by +1.71 and −1.53 GPa, which is a bulk modulus of 81.0 GPa. Each 1% of volume changes a by 0.28%, b by 0.38% and c by 0.27%, and the angles too.", "The r²SCAN gap changes by +85 meV when squeezed and by −99 meV when stretched. Those make no single slope. The squeezed side alone gives a dE/d ln V of −4.25 eV and the stretched side −4.95, and neither counts as a result.", "The least direct gap changes by +96 meV when squeezed and by −109 meV when stretched. Those make no single slope. The squeezed side alone gives a dE/d ln V of −4.78 eV and the stretched side −5.47, and neither counts as a result."]}, "run_times": {"this_property": ["r²SCAN relaxation in a fixed cell, 9 runs (44 atoms, 72 k-points): from 75 s (3 steps) to 6.2 min (8 steps) on 16 vCPUs (AMD EPYC), summing to 29 min.", "r²SCAN single point with band energies, 3 runs (44 atoms): from 30 s (16 k-points, bands at 52 k-points) to 70 s (18 k-points, bands at 53 k-points) on 16 vCPUs (AMD EPYC), summing to 2.3 min.", "Together these used 8.3 vCPU-hours."]}}